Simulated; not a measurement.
{"formula": "CuHg2AlTe4", "space_group": "Pmn2_1", "property": "point defect", "of": {"defect": "Te vacancy", "site": ["Te", "2a", 0, 0.1446, 0.6475]}, "method": {"name": "HSE06 supercell at one k-point, with the atoms held where r²SCAN+rVV10 left them after a search in PBEsol, and corrected for its size", "program": "VASP 6.6.1, with our DFT code for the band gap and the permittivities, and pydefect 0.10.1 for the correction", "known_error": "Seven anion vacancies' levels were 0.5 eV from measured ones on average."}, "notes": ["The remaining notes are on the crystal's structure and ground state.", "The ground state's two gaps alone don't show whether spin–orbit coupling has inverted the bands.", "r²SCAN+rVV10 puts Cu's and Ag's filled d levels too high, so such a compound's gap is typically 0.6 to 1.1 eV too narrow, and can close.", "With spin–orbit coupling a gap in r²SCAN+rVV10 is usually too narrow, unless the bands are inverted, so it needn't be nearer the real one than the gap without."], "caution": "Some of these results are doubtful; see the notes after them.", "values": {"host_band_gap_eV": 1.01}, "structure": {"cell": {"a": 8.758, "b": 7.67, "c": 7.291}, "sites": [["Cu", "2a", 0, 0.1577, 0], ["Hg", "4b", 0.2475, 0.3282, 0.4918], ["Al", "2a", 0, 0.8324, 0.4999], ["Te", "2a", 0, 0.1446, 0.6475], ["Te", "2a", 0, 0.8524, 0.1398], ["Te", "4b", 0.244, 0.3191, 0.1053]], "relaxed_in": "r²SCAN+rVV10", "starting_structure": "a calculated one from the Alexandria database"}, "ground_state": {"method": "r²SCAN+rVV10", "program": "our DFT code", "energy_above_hull_meV_per_atom": 7, "magnetic_order": "none"}, "notes_on_the_results": {"notes": ["Charges from +2 to −2 were calculated, in a supercell of 48 atoms whose images lie 10.6 Å apart. There, at one mean-value k-point, away from Γ, VASP relaxed 17 defect structures with PBEsol, and then, with r²SCAN+rVV10, the best at each charge that the defect held. A relaxation stops, often at its first step in the second functional, once it is predicted to gain under 4 meV more in the first or 8 meV in the second, and that gain is counted. One that runs out of steps may have up to 50 meV left. The size correction (after Kumagai and Oba) uses a static permittivity of 13.6 to 15.5 by axis, from our DFT code's perturbation theory with r²SCAN. That functional gives this crystal a direct gap of only 0.54 eV, so the permittivity is a rough one, from a coarse k-mesh that avoids the points of high symmetry. Of three sites it is on the one that is lowest at a charge of +2, by 0.08 and 0.13 eV in PBEsol. Its other charges were started only there, and on another site its levels may differ.", "VASP then ran HSE06 on four of the defect's structures and on the perfect cell, with the atoms held. Those are the states that were stable in r²SCAN or might become so, and the hybrid hasn't tested any other charge. The valence-band top is the perfect cell's highest level, moved by r²SCAN's step from its k-point to the true top, and the gap of 1.0 eV is HSE06's by our DFT code. These values leave out spin–orbit coupling, which narrows the ground state's gap by 0.19 eV.", "As the Fermi level rises through the gap, the defect's charge seems to go from +2 to 0, then −2. (+2/0) isn't settled: at a charge of +1, not every starting structure settled in the search for a distortion that traps its electron. Whatever that state's energy, the charges +2 and 0 cross 0.20 eV above the valence-band top and 0.82 eV below the conduction-band bottom. The charge of 0 may not be stable at all, since the state at a charge of +1 may lie lower. (0/−2) isn't settled, and came out 0.82 eV above the valence-band top and 0.19 eV below the conduction-band bottom. It takes more than one electron at once (negative U), and there the charge −1 lies 0.26 eV higher.", "Counting from the valence-band top, the study from r²SCAN+rVV10's energies, in the same gap, has (0/−2) at 0.67 eV.", "At a charge of +2, its nearest Cu (at first 2.57 Å away) moves about 0.6 Å outwards, its nearest Al (at first 2.62 Å away) moves about 0.7 Å outwards, and its 2 nearest Hg (at first 2.82 Å away) move about 0.6 Å outwards. At a charge of 0, one Hg atom nearby moves 3.2 Å, into the empty site, and then has 1 Cu at 2.70 Å and 1 Al at 2.74 Å. At a charge of −2, one Hg atom nearby moves 3.4 Å, into the empty site, and then has 1 Hg at 2.73 Å, 1 Cu at 2.78 Å and 1 Te at 2.93 Å, while one other Hg atom moves 3.3 Å towards the site.", "That near the conduction-band bottom, and at so high a charge, (0/−2) may not lie in the gap at all, given the error of the correction for the cell's size. Not every starting structure settled in the search for a distortion that traps an electron at a charge of +2, so a lower state at a charge of +1 may have been missed.", "At a charge of −2 it has in effect become Hg on Te's site beside a vacancy of Hg. No barrier to that change was calculated, so a plain vacancy may persist, with other levels. Only the nearest neighbours are listed, so longer bonds may be left out."]}, "run_times": {"this_property": ["Our DFT code, r²SCAN single point, 2 runs (16 atoms): 10 s (24 k-points) and 51 s (96 k-points) on 4 vCPUs.", "Our DFT code, r²SCAN single point with band energies, 2 runs (16 atoms): 12 s (54 k-points, bands at 4 k-points) and 19 s (48 k-points, bands at 74 k-points) on 16 vCPUs (Intel Xeon).", "Our DFT code, r²SCAN single point with band energies (16 atoms, 48 k-points, bands at 4 k-points): 52 s on 4 vCPUs (Intel Xeon Platinum 8488C).", "Our DFT code, HSE06 single point with band energies (16 atoms, 36 k-points, bands at 1 k-point): 3.7 min on 32 vCPUs (Intel Xeon).", "Our DFT code, HSE06 single point (16 atoms, 36 k-points): 1.9 min on 32 vCPUs (Intel Xeon).", "Our DFT code, r²SCAN DFPT permittivity and Born charges with their ground state (16 atoms, 3×3×3 k-mesh): 8.8 min on 16 vCPUs (AMD EPYC).", "Our DFT code, r²SCAN DFPT Γ-point phonons with their ground state (16 atoms, 3×3×3 k-mesh): 1.7 h on 16 vCPUs (AMD EPYC).", "pydefect, finite-size charge corrections, 27 runs: 2 to 5 s each on 4 vCPUs, summing to 64 s.", "Its runs, timed or not, include those on the perfect crystal, and the semilocal search for the defect's structures."]}}